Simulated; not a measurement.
{"formula": "SrIr2Zn2B", "space_group": "P4/mmm", "property": "optical response and colour of a metal", "method": {"name": "r²SCAN", "program": "dft", "known_error": "In our tests on 21 metals, its reflectance near 633 nm missed the measured one by 4 percentage points in the median, but by 19 to 28 in copper, TiN and AuAl₂, and in an earlier test by 38 in VN."}, "notes": ["The spectrum is that of independent particles, without local fields or spin–orbit coupling. The free electrons' damping isn't calculated, but taken as 0.1 eV. The transitions between bands are smeared by 0.1 eV, and their lifetimes, which would smooth peaks and dips, are left out.", "A reflectance is a flat surface's at normal incidence, and the colour is that of its mirror reflection in daylight. They and ε are means over polarisations. The film is free-standing and has that mean ε, and the sunlight is AM1.5G. The sphere is far smaller than the wavelength, and a value for a range is a mean over photon energy. The dip is the lowest clear local minimum from 390 to 750 nm, and its place is only rough.", "The lowest plasmon is taken as the first energy at which ε₁ rises through zero with an ε₂ under 2, or under 5 if that zero is sharp. The strongest peak of energy loss can lie far higher. Over 8 eV ε₁ often grazes zero, so the plasmon can be many eV wide, and another zero could have counted. Its energy hasn't been tested against measurement."], "structure": {"cell": {"a": 4.147, "c": 5.783}, "sites": [["Sr", "1a", 0, 0, 0], ["Ir", "2e", 0, 0.5, 0.5], ["Zn", "2h", 0.5, 0.5, 0.2235], ["B", "1b", 0, 0, 0.5]], "relaxed_in": "r²SCAN", "starting_structure": "a calculated one from the Alexandria database"}, "values": {"unscreened_plasma_energy_of_free_electrons_eV": 3.93, "least_unscreened_plasma_energy_over_polarisations_eV": 3.57, "polarisation_of_plasmon_and_onset": "across c", "lowest_plasmon_eV": 14.71, "interband_onset_eV": null, "reflectance_percent": {"450 nm": 42, "550 nm": 35, "633 nm": 45, "650 nm": 46}, "permittivity_at_633_nm": {"ε1": 1.1, "ε2": 12}, "dip_in_reflectance": {"wavelength_nm": 560, "reflectance_percent": 35}, "interband_ε2": {"0.5 eV": 7.9, "0.75 eV": 8.3, "1 eV": 10, "1.25 eV": 14, "1.5 eV": 17, "2 eV": 11, "3 eV": 12, "5 eV": 6.8}, "colour_CIELAB": {"L*": 67, "a*": 7, "b*": -5, "C*": 9}, "sunlight_absorbed_by_an_opaque_piece_percent": 55, "daylight_through_a_10_nm_film_percent": 39, "width_of_hyperbolic_range_eV": 0.0, "absorption_of_a_small_sphere_in_water_um2_per_um3": {"400 to 700 nm": 14, "700 to 1350 nm": 6.8}, "mean_interband_ε2_from_800_to_2500_nm": 11}, "ground_state": {"method": "r²SCAN", "program": "dft", "energy_above_hull_meV_per_atom": 10, "magnetic_order": "none"}, "notes_on_the_results": {"notes": ["The free electrons' plasma energy is 3.93 eV (4.1 across c and 3.6 along c). The plasmon is given for light polarised across c, where the crystal conducts best. That polarisation's ε₁ first rises through zero at 0.98 eV, but with an ε₂ of 11 that is too damped to count as a plasmon. The lowest zero that is sharp, or has little loss, is the plasmon at 14.71 eV.", "Up to 8 eV, the mean ε₂ of the transitions between bands has local peaks of 17 at 1.5 eV, 13 at 2.8 eV and 7.7 at 6.2 eV. For light polarised across c, the ε₂ of the transitions between bands is already over 1 at 0.3 eV, the lowest energy that is looked at, so no onset is given. A clear window, in which it stays under 1 just above the plasmon, is looked for only where the plasmon lies under 5 eV.", "At 633 nm, by axis, ε is 2.8 + 12i across c and −2.2 + 13i along c. Depending on the polarisation, it reflects 41% across c and 51% along c, a contrast of 9 points by the unrounded values.", "Between 0.5 and 5 eV, a small sphere of it in water absorbs with its most prominent peak at 2.08 eV, where its cross-section for each volume is 17 μm² per μm³ and ε is −0.96 + 7.2i for the polarisation that absorbs most. By 5 eV that cross-section has risen further, to 62. The sphere's plasmon needs ε₁ near −3.5 and a small ε₂.", "From 4.37 eV to 5.50 eV, ε₁ is negative for one polarisation and positive for another, and that is the widest of several such stretches. But to count as hyperbolic it has to be larger in size than ε₂ in both, and no such range is 0.05 eV wide. Within that stretch it comes nearest at 5.36 eV, where ε is 0.99 + 5.3i across c and −0.91 + 5.0i along c."]}, "run_times": {"this_property": ["r²SCAN single point with independent-particle optics (6 atoms, 576 k-points, 83 bands, k·p interpolation between the k-points): 47 s on 4 vCPUs (AMD EPYC)."]}}